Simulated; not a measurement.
{"formula": "SrLaIr4Ge4", "space_group": "P4/mmm", "property": "electric field gradients and quadrupole couplings", "method": {"name": "r²SCAN", "program": "dft", "known_error": "These runs use's own PAW data, which differ from the ground state's."}, "notes": ["The gradients are for atoms at rest. Vzz is the tensor's principal value of largest size. A coupling is the size of eQVzz/h, for the isotope's tabulated quadrupole moment Q (Stone, IAEA, INDC(NDS)-0833, 2021). A site's number counts its element's sites in the structure's order.", "Spin–orbit coupling is left out, which can move the gradients at and beside Ir. In our tests it moved some heavy elements' by next to nothing, and Bi's in Bi₂Se₃ by over half."], "caution": "Some of these results are doubtful; see the notes after them.", "structure": {"cell": {"a": 4.201, "c": 10.664}, "sites": [["Sr", "1a", 0, 0, 0], ["La", "1d", 0.5, 0.5, 0.5], ["Ir", "4i", 0, 0.5, 0.2533], ["Ge", "2g", 0, 0, 0.3728], ["Ge", "2h", 0.5, 0.5, 0.1296]], "relaxed_in": "r²SCAN", "starting_structure": "a guess, made by putting other elements into another crystal's structure, and relaxing or resizing it with learned potentials"}, "values": {"sites": {"Sr": {"Vzz_1e21_V_per_m2": -4.57, "asymmetry": 0.0, "isotope": "87Sr", "quadrupole_coupling_size_MHz": 33.7, "highest_NQR_line_MHz": 5.62}, "La": {"Vzz_1e21_V_per_m2": -9.79, "asymmetry": 0.0, "isotope": "139La", "quadrupole_coupling_size_MHz": 48.8, "highest_NQR_line_MHz": 10.4}, "Ir": {"Vzz_1e21_V_per_m2": -1.87, "asymmetry": 0.54, "Vzz_axis": "along c", "isotope": "191Ir", "quadrupole_coupling_size_MHz": 36.9, "highest_NQR_line_MHz": 19.3}, "Ge1": {"Vzz_1e21_V_per_m2": 5.91, "asymmetry": 0.0, "isotope": "73Ge", "quadrupole_coupling_size_MHz": 28.0, "highest_NQR_line_MHz": 4.67}, "Ge2": {"Vzz_1e21_V_per_m2": 4.88, "asymmetry": 0.0, "isotope": "73Ge", "quadrupole_coupling_size_MHz": 23.1, "highest_NQR_line_MHz": 3.85}}}, "ground_state": {"method": "r²SCAN", "program": "dft", "energy_above_hull_meV_per_atom": 14, "magnetic_order": "none"}, "notes_on_the_results": {"notes": ["At Ir, a coarser mesh of k-points changes the gradient by 10%.", "By Löwdin's projections in the DFT code, Ir's d orbitals hold 8.08 electrons, and dxy + dx²−y² − (dxz + dyz)/2 − dz² is −0.17, with z along the axis of Vzz. These counts move charge from anions to cations, so they compare only between sites with like neighbours, and to about 0.03 electron. A positive imbalance makes Vzz more positive, but uneven p orbitals, which aren't counted, often outweigh it.", "The gradient at Ir is less sure than the known error says.", "At Sr, La, Ge1 and Ge2, a coarser mesh of k-points may change the gradient by up to a quarter, or by 0.04 × 10²¹ V/m² where it is small."]}, "run_times": {"this_property": ["r²SCAN single point with electric field gradients (10 atoms, 2,250 k-points): 1.7 min on 4 vCPUs (Intel Xeon).", "r²SCAN single point with electric field gradients on a coarser k-mesh as a check (10 atoms, 968 k-points): 54 s on 4 vCPUs (Intel Xeon).", "r²SCAN single point (10 atoms, 486 k-points): 34 s on 4 vCPUs (AMD EPYC).", "Together these used 13 vCPU-minutes."]}}